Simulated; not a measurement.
{"formula": "EuNiGe3", "space_group": "I4mm", "property": "orbital make-up of the electronic states", "method": {"name": "r²SCAN, with Löwdin's projections of the states", "program": "our DFT code", "known_error": "In our tests on 61 crystals, our DFT code and VASP agreed within 0.05 eV on a centre and 1 point on a share nine times in ten, but another choice of orbitals often changes a share by 10 to 60% of itself, and typically moves a centre by 0.1 eV, or by 0.3 for an early metal's d and 0.7 for a metal's p."}, "notes": ["Our DFT code projects the states on free atoms' orbitals, made orthogonal by Löwdin's method, and our own script averages over energy, so counts and shares are approximate.", "A shell's centre is the mean energy of the middle 80% of its filled states, over all its element's atoms, and its marks are the means around their 10% and 90% points. Its count includes its share of the bonds, so a formally empty shell has one too.", "Energies are from the Fermi level, and states are counted down to −12 eV, or −17 for Eu 5d, Ge 4s and Ge 4p. A shell may have gaps between its marks, so its centre is a mean and needn't be a level. Weight in a distant band can pull a mark far out, and the centre too.", "Densities of states are of both spins, and are converged to about 5%, except beside narrow peaks and in dips. Those at the Fermi level are averaged over about 0.1 eV, so beside a steep edge they take in its tail.", "The rest of the states lies in shells that aren't named, such as most elements' outer s, or in no orbital, as between the atoms. Most metals' empty p shells aren't projected on, so their neighbours' counts and shares take in part of that weight.", "The d shell of Eu is wide enough to take in part of the neighbours' states, so its weight in the filled states and at the Fermi level can be too high.", "These states are calculated without spin–orbit coupling, which would split Eu 4f.", "The remaining notes are on the crystal's structure and ground state.", "r²SCAN puts Eu's filled 4f levels too high, which narrows the gap of a compound of divalent Eu or closes it, and its volume can be 5% too small.", "r²SCAN can choose the wrong magnetic order in a metal."], "caution": "The crystal's structure or ground state is in some doubt; see the notes after the results.", "values": {"filled_shells": {"Eu 5d": {"electrons_per_atom": 1.9, "centre_eV": -4.03, "lower_mark_eV": -10.0, "upper_mark_eV": -0.8}, "Eu 4f": {"electrons_per_atom": 6.8, "centre_eV": -0.45, "lower_mark_eV": -0.7, "upper_mark_eV": -0.3}, "Ni 3d": {"electrons_per_atom": 8.9, "centre_eV": -2.44, "lower_mark_eV": -3.8, "upper_mark_eV": -1.3}, "Ge 4s": {"electrons_per_atom": 1.4, "centre_eV": -8.63, "lower_mark_eV": -11.7, "upper_mark_eV": -3.4}, "Ge 4p": {"electrons_per_atom": 2.6, "centre_eV": -3.56, "lower_mark_eV": -8.3, "upper_mark_eV": -1.0}}, "states_at_the_fermi_level_per_eV_per_atom": 0.42, "mean_states_per_eV_per_atom_in_ranges_from_the_fermi_level": {"−1.5 to 0 eV": 1.31, "−0.3 to 0 eV": 0.57, "0 to 0.3 eV": 0.37, "0 to 1.5 eV": 0.34}, "shares_at_the_fermi_level_percent": {"Ge 4p": 34, "Eu 4f": 30, "Ni 3d": 15, "Eu 5d": 10, "Ge 4s": 7, "the rest": 4}, "states_at_the_fermi_level_per_eV_per_atom_of_its_element": {"Eu 5d": 0.2, "Eu 4f": 0.64, "Ni 3d": 0.32, "Ge 4s": 0.049, "Ge 4p": 0.24}}, "structure": {"cell": {"a": 4.327, "c": 9.813}, "sites": [["Eu", "2a", 0, 0, 0], ["Ni", "2a", 0, 0, 0.3434], ["Ge", "2a", 0, 0, 0.5801], ["Ge", "4b", 0, 0.5, 0.2453]], "relaxed_in": "r²SCAN", "starting_structure": "a calculated one from the Materials Project"}, "ground_state": {"method": "r²SCAN", "program": "our DFT code", "energy_above_hull_meV_per_atom": 0, "magnetic_order": "antiferromagnetic", "kind_of_order_is_decided_in_this_method": false}, "notes_on_the_results": {"notes": ["Within 1.5 eV of the Fermi level the density of states, per eV and atom and averaged over about 0.1 eV, is highest (5.44) at −0.45 eV. It stays above half of that from −0.58 to −0.33 eV. Within 1.5 eV of the Fermi level it is lowest (0.16) at +0.80 eV.", "The remaining notes are on the crystal's structure and ground state.", "Learned potentials relaxed some other structures of this formula and put them higher, and DFT didn't calculate them, so one may still be lower.", "The magnetic order is undecided, since the lowest states are too close to rank with confidence."]}, "run_times": {"this_property": ["Our DFT code, r²SCAN single point with density of states (10 atoms, 256 k-points, 1,575-point k-mesh for the density of states, spin-polarised): 36 s on 16 vCPUs (AMD EPYC)."]}}